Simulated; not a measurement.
{"formula": "AgMgPO4", "space_group": "I-4", "property": "phonon spectrum", "method": {"name": "harmonic phonons by finite displacements in r²SCAN", "program": "The DFT code for the forces and phonopy 4.13 for the dynamical matrices, with our own scripts for the force constants, their interpolation and the sums", "known_error": "In our tests of r²SCAN on insulators without moments, the highest optical frequency at Γ, without any longitudinal shift, was typically 1.3% from the measured one (91 crystals) and the entropy at 298 K 1.2% (62), with nine in ten within about 6 and 4%, but one soft polar mode was 30% too low. Those tests had phonopy's usual interpolation, and not this one, which hasn't been tested against measurement. It's least sure for the softest sound waves, which it can make too stiff or too soft, and so for the displacements, above all in layers, chains or molecules."}, "notes": ["The force constants are from frozen waves at 4 distinct wavevectors, on a superlattice that is at least 10 Å across.", "The LO–TO splitting is from Born charges and ε∞ found by perturbation theory with r²SCAN.", "The optical frequencies at Γ are without the shift of the longitudinal modes.", "The sums over the modes are given whether or not the crystal survives to each temperature, and leave out anharmonicity and thermal expansion.", "An instability between the calculated wavevectors could be missed, as could a weak one to a uniform strain.", "The Debye temperature is that of a Debye spectrum with the same mean frequency, and can lie far from the usual one, which rests on the sound waves.", "Wavevectors q are in the reciprocal axes of the conventional cell.", "The remaining notes are on the crystal's structure and ground state.", "r²SCAN puts Cu's and Ag's filled d levels too high, so such a compound's gap is typically 0.8 to 1.5 eV too narrow, and can close."], "caution": "The crystal's structure or ground state is in some doubt; see the notes after the results.", "values": {"has_imaginary_modes": false, "highest_frequency_cm-1": 1110, "optical_frequencies_at_gamma_cm-1": [82, 97, 97, 174, 174, 335, 347, 385, 401, 401, 490, 560, 609, 609, 975, 1019, 1038, 1038], "highest_longitudinal_frequency_at_gamma_cm-1": 1110, "frequencies_at_zone_boundary_cm-1": {"q = (1/2, 0, 1/2)": [42, 60, 74, 97, 110, 129, 176, 222, 276, 347, 383, 395, 417, 493, 574, 602, 638, 980, 1031, 1049, 1093], "q = (0, 0, 1)": [54, 54, 60, 110, 110, 185, 185, 216, 228, 362, 384, 384, 443, 492, 560, 623, 623, 979, 1045, 1045, 1107], "q = (1/2, 1/2, 0)": [56, 59, 75, 101, 117, 139, 161, 220, 294, 330, 372, 379, 439, 498, 579, 597, 630, 982, 1040, 1051, 1087]}, "dispersion_cm-1": {"(ζ, 0, 0)": {"ζ = 0": [0, 0, 0, 82, 97, 111, 174, 175, 335, 347, 385, 401, 442, 490, 560, 609, 642, 975, 1019, 1038, 1110], "ζ = 1/4*": [32, 40, 69, 95, 99, 121, 164, 178, 320, 342, 384, 402, 433, 491, 568, 601, 642, 978, 1023, 1042, 1103], "ζ = 1/2*": [49, 67, 73, 101, 121, 150, 163, 196, 266, 358, 384, 398, 424, 492, 563, 603, 642, 980, 1035, 1053, 1087], "ζ = 3/4*": [56, 63, 73, 102, 119, 176, 178, 214, 229, 368, 382, 389, 433, 493, 552, 618, 634, 979, 1044, 1054, 1091], "ζ = 1": [54, 54, 60, 110, 110, 185, 185, 216, 228, 362, 384, 384, 443, 492, 560, 623, 623, 979, 1045, 1045, 1107]}, "(ζ, ζ, 0)": {"ζ = 0": [0, 0, 0, 82, 97, 111, 174, 175, 335, 347, 385, 401, 442, 490, 560, 609, 642, 975, 1019, 1038, 1110], "ζ = 1/8*": [30, 31, 55, 86, 105, 108, 168, 177, 333, 338, 384, 398, 444, 491, 562, 607, 640, 977, 1021, 1040, 1106], "ζ = 1/4*": [47, 52, 81, 100, 107, 128, 152, 189, 311, 337, 381, 390, 445, 494, 569, 602, 635, 979, 1027, 1045, 1098], "ζ = 3/8*": [53, 68, 71, 102, 120, 137, 153, 212, 294, 334, 375, 382, 442, 497, 576, 598, 632, 981, 1035, 1050, 1090], "ζ = 1/2": [56, 59, 75, 101, 117, 139, 161, 220, 294, 330, 372, 379, 439, 498, 579, 597, 630, 982, 1040, 1051, 1087]}, "(0, 0, ζ)": {"ζ = 0": [0, 0, 0, 97, 97, 98, 174, 174, 347, 385, 395, 401, 401, 502, 564, 609, 609, 975, 1038, 1038, 1108], "ζ = 1/4*": [26, 26, 49, 100, 100, 103, 173, 173, 328, 379, 400, 400, 412, 501, 563, 610, 610, 976, 1038, 1038, 1107], "ζ = 1/2*": [44, 44, 67, 106, 106, 136, 174, 174, 292, 373, 395, 395, 430, 497, 561, 615, 615, 978, 1041, 1041, 1106], "ζ = 3/4*": [52, 52, 63, 110, 110, 181, 181, 182, 257, 366, 387, 387, 440, 494, 560, 621, 621, 979, 1044, 1044, 1106], "ζ = 1": [54, 54, 60, 110, 110, 185, 185, 216, 228, 362, 384, 384, 443, 492, 560, 623, 623, 979, 1045, 1045, 1107]}}, "density_of_states": {"bin_width_cm-1": 100, "percent_of_modes": [16, 19, 7, 15, 10, 5, 9, 0, 0, 5, 14, 1]}, "mean_frequency_cm-1": 438, "mean_frequency_by_element_cm-1": {"Ag": 77, "Mg": 353, "P": 632, "O": 501}, "debye_temperature_of_the_mean_frequency_K": 840, "widest_gap_cm-1": 332, "branch_groups": [{"branches": 13, "range_cm-1": [0, 446], "kinetic_energy_percent": {"O": 49, "Ag": 23, "Mg": 20}}, {"branches": 1, "range_cm-1": [490, 502], "kinetic_energy_percent": {"O": 88}}, {"branches": 1, "range_cm-1": [550, 583], "kinetic_energy_percent": {"O": 63, "P": 24, "Mg": 13}}, {"branches": 2, "range_cm-1": [594, 643], "kinetic_energy_percent": {"O": 68, "P": 20, "Mg": 12}}, {"branches": 1, "range_cm-1": [975, 982], "kinetic_energy_percent": {"O": 98}}, {"branches": 2, "range_cm-1": [1019, 1058], "kinetic_energy_percent": {"O": 60, "P": 40}}, {"branches": 1, "range_cm-1": [1081, 1110], "kinetic_energy_percent": {"O": 60, "P": 40}}], "zero_point_energy_meV_per_atom": 81.5, "vibrational_free_energy_meV_per_atom": {"50 K": 81, "100 K": 78, "200 K": 67, "298 K": 48, "600 K": -41, "1000 K": -213}, "vibrational_entropy_J_per_K_mol_atoms": {"50 K": 2.8, "100 K": 7.3, "200 K": 15.0, "298 K": 21.2, "600 K": 35.0, "1000 K": 46.7}, "isochoric_heat_capacity_J_per_K_mol_atoms": {"50 K": 4.6, "100 K": 8.5, "200 K": 13.9, "298 K": 17.2, "600 K": 22.0, "1000 K": 23.7}, "isochoric_specific_heat_at_298_K_J_per_g_K": 0.531, "mean_on_site_force_constant_N_per_m": {"Ag": 50, "Mg": 213, "P": 999, "O": 342}, "rms_displacement_along_one_axis_at_298_K_Å": {"Ag": 0.133, "Mg": 0.098, "P": 0.09, "O": 0.119}, "rms_displacement_along_one_axis_at_0_K_Å": {"Ag": 0.049, "Mg": 0.053, "P": 0.044, "O": 0.063}, "rms_displacement_by_axis_at_298_K_Å": {"Ag": {"c": 0.153, "perpendicular to c": 0.122}, "Mg": {"c": 0.105, "perpendicular to c": 0.094}, "P": {"c": 0.094, "perpendicular to c": 0.089}, "O": {"c": 0.13, "perpendicular to c": 0.114}}}, "structure": {"cell": {"a": 5.133, "c": 7.637}, "sites": [["Ag", "2a", 0, 0, 0], ["Mg", "2b", 0, 0, 0.5], ["P", "2c", 0, 0.5, 0.25], ["O", "8g", 0.133, 0.2917, 0.3646]], "relaxed_in": "r²SCAN", "starting_structure": "a calculated one from the Alexandria database"}, "ground_state": {"method": "r²SCAN", "program": "dft", "energy_above_hull_meV_per_atom": 38, "magnetic_order": "none"}, "notes_on_the_results": {"notes": ["For the interpolation, each force constant, apart from the dipoles' part, which is summed by Ewald's method, is shared among its pair's periodic images, with weights that fall as the seventh power of their distance, and the shares are then adjusted to meet Born and Huang's conditions of rotational invariance and zero stress. That leaves the modes at the superlattice's own wavevectors as they were calculated.", "The zone's boundary is listed only where a wave doubles the cell. The softest mode there has 68% of its kinetic energy on Ag and 18% on O, and moves the atoms mostly along c. Ag moves furthest.", "The dispersion's lines are in the reciprocal axes of the conventional cell, and run from Γ up to the wave that doubles the primitive cell. A point with * is interpolated, which is least sure for the lowest branches, and can make a real mode imaginary, or an imaginary one real. At ζ = 0 the longitudinal modes have their shift for that direction.", "The remaining notes are on the crystal's structure and ground state.", "The crystal lies 38 meV per atom above another structure of this formula, one built by analogy with a form of AgCoPO₄, in space group P-1."]}, "run_times": {"this_property": ["r²SCAN single point, 51 runs: from 9 s (7 atoms, 6×6×6 k-mesh) to 29 s (14 atoms, 108 k-points) on 4 vCPUs (AMD EPYC), summing to 19 min.", "r²SCAN DFPT permittivity and Born charges with their ground state (7 atoms, 5×5×5 k-mesh, further k-points of its own for the field's response): 13 s on 4 vCPUs (AMD EPYC).", "phonopy, phonon spectrum and thermal properties from given force constants (7 atoms): 4 s on 4 vCPUs (AMD EPYC).", "phonopy, phonon spectrum and thermal properties from given force constants (7 atoms): 23 s on 1 vCPU (Intel Xeon).", "phonopy, phonon density of states from given force constants (7 atoms): 11 s on 1 vCPU (Intel Xeon).", "phonopy, phonon dispersion from given force constants (7 atoms): 1 s on 1 vCPU (Intel Xeon).", "Together these used 79 vCPU-minutes."]}}